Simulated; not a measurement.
{"formula": "Gd5O4(TeO3)2Cl3", "space_group": "C2/m", "property": "Mössbauer parameters", "of": {"nucleus": "155Gd"}, "method": {"name": "r²SCAN", "program": "dft", "known_error": "In our tests its isomer shifts missed 17 measured ones by 0.02 mm/s on average, of a range of 0.7."}, "notes": ["The parameters are for atoms at rest. Velocities are for the γ ray of 86.5 keV. The coupling is eQVzz, for the ground level's tabulated quadrupole moment Q of +1270 mb (Stone, IAEA, INDC(NDS)-0833, 2021). A site's number counts its element's sites in the structure's order.", "The isomer shift is against a source in SmPd₃, from the density at the nucleus by a straight line that is fitted to the measured shifts of 17 sites. Thirteen of those sites are in closely related silicides, and none is in an oxide. In our tests on three metals, Vzz was 0.4 to 1.6 times the measured one.", "Spin–orbit coupling is left out, which can move the gradients at and beside Gd and Te. In our tests it moved some heavy elements' by next to nothing, and Bi's in Bi₂Se₃ by over half.", "The gradients are those of the magnetic state, whose order, uneven filling of the orbitals or slight distortion can give a site a gradient or an asymmetry that the structure's symmetry forbids.", "Where the asymmetry is near 1, the signs and Vzz's axis say little.", "The remaining notes are on the crystal's structure and ground state.", "The gap in r²SCAN is typically 20 to 30% too narrow, by our tests.", "r²SCAN can choose the wrong magnetic order, or give one to a crystal that really has none."], "caution": "The crystal's structure or ground state is in some doubt; see the notes after the results.", "values": {"sites": {"Gd1": {"isomer_shift_mm_per_s": 0.58, "quadrupole_coupling_mm_per_s": -8.1, "Vzz_1e21_V_per_m2": -18.4, "asymmetry": 0.95, "Vzz_axis": "at 37° to its shortest bond (to O)"}, "Gd2": {"isomer_shift_mm_per_s": 0.54, "quadrupole_coupling_mm_per_s": 4.36, "Vzz_1e21_V_per_m2": 9.91, "asymmetry": 0.83, "Vzz_axis": "at 57° to its shortest bond (to O)"}, "Gd3": {"isomer_shift_mm_per_s": 0.53, "quadrupole_coupling_mm_per_s": -8.23, "Vzz_1e21_V_per_m2": -18.7, "asymmetry": 0.17, "Vzz_axis": "at 23° to its shortest bond (to O)"}}, "mean_isomer_shift_mm_per_s": 0.54}, "structure": {"cell": {"a": 12.369, "b": 5.574, "c": 10.068, "beta": 89.74}, "sites": [["Gd", "2a", 0, 0, 0], ["Gd", "4i", 0.2897, 0, 0.1023], ["Gd", "4i", 0.4018, 0, 0.7732], ["Te", "4i", 0.0883, 0, 0.6713], ["Cl", "2d", 0, 0.5, 0.5], ["Cl", "4i", 0.1623, 0, 0.3451], ["O", "4i", 0.2322, 0, 0.7132], ["O", "8j", 0.0555, 0.2436, 0.798], ["O", "8j", 0.1448, 0.2535, 0.0573]], "relaxed_in": "r²SCAN", "starting_structure": "a guess, made by putting other elements into another crystal's structure, and relaxing or resizing it with learned potentials"}, "ground_state": {"method": "r²SCAN", "program": "dft", "energy_above_hull_meV_per_atom": 0, "magnetic_order": "antiferromagnetic", "kind_of_order_is_decided_in_this_method": false}, "notes_on_the_results": {"notes": ["No hyperfine field is given, since in our tests at Eu and Gd its contact part was 3 to 8 times the whole measured field.", "The remaining notes are on the crystal's structure and ground state.", "The magnetic order is undecided, since the lowest states are too close to rank with confidence."]}, "run_times": {"this_property": ["r²SCAN single point with electric field gradients (40 atoms, 60 k-points, spin-polarised): 2.6 min on 16 vCPUs (Intel Xeon)."]}}